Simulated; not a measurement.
{"formula": "CaPtF6", "space_group": "P-31c", "property": "effective masses", "method": {"name": "r²SCAN without spin–orbit coupling or phonons, as the bare bands' conductivity masses, averaged over each edge's carriers at 300 K", "program": "The DFT code and BoltzTraP2 26.3.1"}, "notes": ["A carrier's mass is the harmonic mean over directions.", "The distance to the next band is the least at one k-point, among the states within 0.1 eV of the edge.", "Spin–orbit coupling on its heavy atoms can change the masses markedly.", "The remaining notes are on the crystal's structure and ground state.", "In our tests on compounds of Rh, Ir, Pd, Pt or Au with oxygen or a halogen, the gap in r²SCAN was typically 30 to 50% narrower than HSE06's, which may itself be too wide.", "With spin–orbit coupling a gap in r²SCAN is usually too narrow, so it needn't be nearer the real one than the gap without."], "caution": "Some of these results are doubtful; see the notes after them.", "values": {"electron_mass_mₑ": 6.2, "electron_masses_by_direction_mₑ": {"in the ab plane": 10, "along c": 3.5}, "electron_density_of_states_mass_mₑ": 14, "effective_density_of_conduction_states_at_300_K_per_cm3": 1.3e+21, "conduction_bottom_at": "M", "distance_to_the_next_conduction_band_eV": 0.0, "hole_mass_mₑ": 7.3, "hole_masses_by_direction_mₑ": {"in the ab plane": 20, "along c": 3.2}, "hole_density_of_states_mass_mₑ": 16, "effective_density_of_valence_states_at_300_K_per_cm3": 1.6e+21, "valence_top_at": "M", "distance_to_the_next_valence_band_eV": 0.02}, "structure": {"cell": {"a": 5.175, "c": 9.996}, "sites": [["Ca", "2c", "1/3", "2/3", 0.25], ["Pt", "2b", 0, 0, 0], ["F", "12i", -0.0024, 0.3013, 0.1148]], "relaxed_in": "r²SCAN", "starting_structure": "a calculated one from the Alexandria database"}, "ground_state": {"method": "r²SCAN", "program": "dft", "energy_above_hull_meV_per_atom": 0, "magnetic_order": "none"}, "notes_on_the_results": {"on_the_method": {"known_error": "We have no test on bands as narrow as its electrons' and holes', whose masses depend strongly on the functional, and whose real carriers often hop as small polarons."}}, "run_times": {"this_property": ["r²SCAN single point with band energies (16 atoms, 48 k-points, bands at 40 k-points): 15 s on 4 vCPUs (AMD EPYC).", "r²SCAN single point with band energies, 4 runs (16 atoms, 48 k-points): from 11 s (bands at 118 k-points) to 25 s (bands at 320 k-points) on 16 vCPUs (AMD EPYC), summing to 70 s.", "BoltzTraP2, band interpolation and Boltzmann transport (16 atoms, 10 bands, 325 irreducible k-points): 11 s on 4 vCPUs (AMD EPYC).", "Together these used 20 vCPU-minutes."]}}